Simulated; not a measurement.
{"formula": "C14H22O8P2S2", "space_group": "P-1", "property": "effective masses", "method": {"name": "r²SCAN+rVV10 without spin–orbit coupling or phonons, as the bare bands' conductivity masses, averaged over each edge's carriers at 300 K", "program": "The DFT code and BoltzTraP2 26.3.1"}, "notes": ["A carrier's mass is the harmonic mean over directions.", "The distance to the next band is the least at one k-point, among the states within 0.1 eV of the edge.", "Values are capped at 50 mₑ. A heavier mass is only rough, and the interpolation's noise can make it far too light.", "Coordinates of k are in the reciprocal axes of the conventional cell.", "The remaining notes are on the crystal's structure and ground state.", "In a crystal of molecules, the gap in r²SCAN+rVV10 was typically 35 to 45% narrower than by G₀W₀ in our tests."], "structure": {"cell": {"a": 6.693, "b": 8.678, "c": 8.713, "alpha": 73.9, "beta": 72.38, "gamma": 76.18}, "sites": [["C", "2i", 0.0293, 0.0468, 0.0434], ["C", "2i", 0.107, 0.9293, 0.8005], ["C", "2i", 0.2182, 0.114, 0.9708], ["C", "2i", 0.2368, 0.6516, 0.171], ["C", "2i", 0.2919, -0.0054, 0.737], ["C", "2i", 0.3019, 0.4173, 0.4392], ["C", "2i", 0.3469, 0.0876, 0.8215], ["H", "2i", 0.0892, 0.6153, 0.1771], ["H", "2i", 0.2033, -0.0003, 0.4044], ["H", "2i", 0.1512, 0.38, 0.4554], ["H", "2i", 0.1783, 0.5683, 0.7894], ["H", "2i", 0.2124, 0.7289, 0.2571], ["H", "2i", 0.2616, 0.1886, 0.0324], ["H", "2i", 0.3074, 0.7119, 0.045], ["H", "2i", 0.2809, 0.5218, 0.4924], ["H", "2i", 0.3952, 0.9738, 0.6196], ["H", "2i", 0.4106, 0.3156, 0.4916], ["H", "2i", 0.4898, 0.1411, 0.7672], ["P", "2i", 0.0473, 0.8172, 0.6797], ["O", "2i", 0.0316, 0.64, 0.7803], ["O", "2i", 0.1863, 0.1157, 0.3352], ["O", "2i", 0.2101, 0.828, 0.5164], ["O", "2i", 0.3805, 0.4602, 0.7902], ["S", "2i", 0.4226, 0.4726, 0.2225]], "relaxed_in": "r²SCAN+rVV10", "starting_structure": "a measured one from the Crystallography Open Database"}, "values": {"electron_mass_mₑ": 13, "electron_masses_by_direction_mₑ": {"along a": 5.5, "at 3° from the normal to the ab plane": 23, "at 10° from the normal to the ac plane": "over 50"}, "electron_density_of_states_mass_mₑ": 12, "effective_density_of_conduction_states_at_300_K_per_cm3": 1e+21, "conduction_bottom_at": "zone-boundary point k = (0.5, 0, 0)", "distance_to_the_next_conduction_band_eV": 0.99, "hole_mass_mₑ": 4.0, "hole_masses_by_direction_mₑ": {"along a": 1.4, "at 15° from b": 17, "at 5° from the normal to the ab plane": "over 50"}, "hole_density_of_states_mass_mₑ": 5.6, "effective_density_of_valence_states_at_300_K_per_cm3": 3.4e+20, "valence_top_at": "Γ", "distance_to_the_next_valence_band_eV": 0.2}, "ground_state": {"method": "r²SCAN+rVV10", "program": "dft", "energy_above_hull_meV_per_atom": 136, "magnetic_order": "none"}, "notes_on_the_results": {"notes": ["Electrons, whose edge lies at the zone-boundary point k = (0.5, 0, 0): 5.48 mₑ along a, 23.1 at 3° from the normal to the ab plane and 120 at 10° from the normal to the ac plane, with a harmonic mean of 12.8. Their density-of-states mass, with all bands and valleys, is 12.0 mₑ. At the edge's own wavevector, the next band lies 1.07 eV higher. Among the states within 0.1 eV of the edge, that vertical distance falls to about 0.99 eV.", "Holes, whose edge lies at Γ: 1.45 mₑ along a, 16.9 at 15° from b and 84 at 5° from the normal to the ab plane, with a harmonic mean of 3.95. Their density-of-states mass, with all bands and valleys, is 5.64 mₑ. At the edge's own wavevector, the next band lies 0.38 eV lower. Among the states within 0.1 eV of the edge, that vertical distance falls to about 0.20 eV.", "The remaining notes are on the crystal's structure and ground state.", "Its volume ends 6% smaller than in the measured structure from which it began. The calculation leaves out thermal and zero-point expansion."], "on_the_method": {"known_error": "We have no test on crystals of molecules or on bands as narrow as its electrons' and holes', whose masses depend strongly on the functional, and whose real carriers often hop as small polarons."}}, "run_times": {"this_property": ["r²SCAN+rVV10 single point with band energies, 5 runs (48 atoms, 24 k-points): from 4 s (bands at 1 k-point) to 37 s (bands at 320 k-points) on 16 vCPUs (AMD EPYC), summing to 97 s.", "BoltzTraP2, band interpolation and Boltzmann transport (48 atoms, 4 bands, 328 irreducible k-points): 2 s on 4 vCPUs (Intel Xeon).", "Together these used 26 vCPU-minutes."]}}